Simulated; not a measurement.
{"formula": "IrP4", "space_group": "P2_1/c", "property": "band gap", "method": {"name": "HSE06, without phonons or spin–orbit coupling, but for the values that name the coupling", "program": "dft", "known_error": "In our tests HSE06 closed several narrow gaps, of up to 0.3 eV, and an optical one of 0.75 eV. A zero can also be false where the real crystal has a lower symmetry."}, "structure": {"cell": {"a": 4.864, "b": 4.815, "c": 6.808, "beta": 101.37}, "sites": [["Ir", "2a", 0, 0, 0], ["P", "4e", 0.2269, 0.183, 0.7494], ["P", "4e", 0.373, 0.6567, 0.0771]], "relaxed_in": "r²SCAN", "starting_structure": "a calculated one from the Alexandria database"}, "values": {"band_gap_eV": 0.0, "band_gap_with_spin_orbit_eV": 0.0}, "ground_state": {"method": "r²SCAN", "program": "dft", "energy_above_hull_meV_per_atom": 103, "band_gap_eV": 0.0, "band_gap_with_spin_orbit_eV": 0.0, "magnetic_order": "none"}, "notes_on_the_results": {"notes": ["When HSE06 is made self-consistent with spin–orbit coupling, there is still no gap."]}, "run_times": {"this_property": ["HSE06 single point with band energies (10 atoms, 90 k-points, bands at 8 k-points): 11 s on 16 vCPUs (AMD EPYC).", "r²SCAN+SOC single point with band energies (10 atoms, 200 k-points, with a search for the band edges over many further k-points): 12 s on 16 vCPUs (AMD EPYC).", "HSE06+SOC single point with band energies (10 atoms, 90 k-points, bands at 3 k-points): 77 s on 16 vCPUs (AMD EPYC).", "Together these used 27 vCPU-minutes."]}}